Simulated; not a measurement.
{"formula": "MgZnTi2O6", "space_group": "R3", "property": "large polarons", "method": {"name": "r²SCAN, by Fröhlich's model and Feynman's solution of it, from the band masses, the Born charges and the vibrations at Γ", "program": "dft", "known_error": "In our tests on six simple semiconductors and halides, the electrons' coupling lay within 20% of the value that follows from measurements in five (listed by Devreese, arXiv:cond-mat/0004497) and was half of it in CuCl (whose measured phonon we took from memory), and holes, edges of d or f bands and compounds of Pb, Bi or Po weren't tested."}, "notes": ["Masses are in electron masses, at the polar phonons' energy from each band edge, and α is the Fröhlich coupling. The model leaves out short-range forces, which can trap a carrier whatever its α.", "Here k is in the reciprocal vectors of the cell that is given.", "The remaining notes are on the crystal's structure and ground state.", "In a wide-gap oxide of Ti, V, Nb, Ta, Mo or W, the gap in r²SCAN is typically 0 to 15% below the measured edge of absorption, by our tests."], "structure": {"cell": {"a": 5.06, "c": 13.89}, "sites": [["Mg", "3a", 0, 0, 0], ["Zn", "3a", 0, 0, 0.2847], ["Ti", "3a", 0, 0, 0.4995], ["Ti", "3a", 0, 0, 0.7895], ["O", "9b", 0.0167, 0.6482, 0.0669], ["O", "9b", 0.0399, 0.3506, 0.5592]], "relaxed_in": "r²SCAN", "starting_structure": "a calculated one from the Materials Project"}, "values": {"electron_frohlich_coupling": 4.44, "electron_polaron_binding_meV": 381, "electron_polaron_mass_m_e": null, "hole_frohlich_coupling": null, "hole_polaron_binding_meV": null, "hole_polaron_mass_m_e": null, "mean_longitudinal_polar_phonon_meV": 81}, "ground_state": {"method": "r²SCAN", "program": "dft", "energy_above_hull_meV_per_atom": 4, "magnetic_order": "none"}, "notes_on_the_results": {"notes": ["ε∞ is 4.86 and ε₀ is 21.3, and 1/ε∞ − 1/ε₀, as a mean over directions, is 0.159. The longitudinal polar modes that screen most lie between 47 and 98 meV.", "Electrons, at a point near k = (0.49, −0.39, 0.47): the conductivity mass is 4.3, and α uses ⟨√m⟩² = 4.4. Summed over the polar modes, α is 4.44, and with a mean phonon of 80 meV the length √(ħ/2mω) is 3.3 Å. The polaron is bound by 381 meV, and its mass is 17. With the band's anisotropy, the coupling adds to the polaron's mass, to first order, as α = 5.52 would in a round band. By direction and band, the masses run from about 1.7 to 14 or more, so one mass stands for them only roughly. The polaron's mass counts as no value, since at so strong a coupling it rises steeply with any error in α, and the carrier may trap itself.", "Holes, at a point near k = (0, 0, 0.5): the conductivity mass is 3.9, and α uses ⟨√m⟩² = 2.6. Summed over the polar modes, α is 3.32, and with a mean phonon of 82 meV the length √(ħ/2mω) is 4.3 Å. The polaron is bound by 285 meV, and its mass is 8.4. So heavy a carrier, with so short a length, may really be a small polaron, which this model doesn't describe. Many carriers would lie further from the edge than the band was followed, so the conductivity mass and the polaron's mass are rough. None of these numbers for the holes counts as a value, since in r²SCAN another valley at a point near k = (0.08, 0.42, 0.23), or a flat stretch of the band, lies within 0.05 eV of their edge, and the model leaves that out.", "Each band within 0.12 eV of an edge is calculated out to 0.4 Å⁻¹ from it, and interpolated smoothly between the calculated directions. The conductivity mass is from the carriers' mean squared speed in those bands, by Boltzmann's weights. Their kT is set to two fifths of the phonons' energy, so that a parabolic band's current would be carried at that energy.", "For the coupling and the range of masses, a band is taken as a parabola in each direction, which understates α and the polaron's mass where it flattens further out. Where it doesn't reach the phonons' energy, the parabola is fitted where it comes nearest to that, and is rough. In the coupling, a split-off band counts by its Boltzmann factor at 300 K, or is left out if it's over 0.04 eV away and flat in some direction. A polaron's mass is the conductivity mass times the factor that Feynman's whole solution gives for the ellipsoid that best fits its band."]}, "run_times": {"this_property": ["r²SCAN DFPT Γ-point phonons, permittivity and Born charges with their ground state (10 atoms, 98 k-points, further k-points of its own for the field's response): 72 s on 4 vCPUs (Intel Xeon Platinum 8124M).", "r²SCAN single point with band energies (10 atoms, 98 k-points, bands at 393 k-points): 12 s on 16 vCPUs (Intel Xeon).", "r²SCAN single point with band energies, 5 runs (10 atoms, 98 k-points): from 6 s (bands at 1 k-point) to 20 s (bands at 134 k-points) on 4 vCPUs (Intel Xeon), summing to 50 s.", "Together these used 11 vCPU-minutes."]}}